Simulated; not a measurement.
{"formula": "MoMn2B4", "space_group": "Immm", "property": "surface energy and work function", "of": {"face": "(0 1 1)", "termination": "half a plane of Mo, with Mn at 0.56 Å beneath it as cut"}, "method": {"name": "r²SCAN on a slab", "program": "dft", "known_error": "In our r²SCAN tests on four faces of Fe and Ni, work functions were 0.25 to 1.0 eV too low, and Fe's mean surface energy matched measurement; other magnets' are untested."}, "notes": ["The slab was started in the crystal's magnetic order, and no other was tried at the face.", "The surface stress is rough: in our test on one face of a metal, it went from 0.8 to 1.9 N/m with the mesh and the thickness.", "The moments are sizes, for each element's outermost atoms, however deep those lie. Each is within a sphere whose radius is about 0.4 of its atom's shortest bond, so a change in that bond at the face changes the value by that alone.", "The cut leaves half of one plane on each side, and a face that ends in a whole plane can have very different values.", "The cut breaks 30.1 Mn–B (2.14 to 2.22 Å), 30.1 Mo–B (2.34 to 2.43 Å), 10.0 Mn–Mn (2.70 Å), 10.0 Mo–Mn (2.84 Å) and 5.0 Mo–Mo (3.08 Å) bonds per nm², for the two new faces together.", "The slab is bare and stoichiometric. A learned potential (PET-OMat) chose its cut and starting positions, from which r²SCAN relaxed it. A reconstruction may have been missed, and no other thickness was tried.", "The remaining notes are on the crystal's structure and ground state.", "r²SCAN can give a metal moments that are too large, or that the real one lacks, and can choose the wrong order."], "values": {"surface_energy_J_per_m2": 2.87, "work_function_eV": 4.08, "tensile_surface_stress_averaged_over_directions_N_per_m": 0.8, "outer_atoms_move_out_from_slab_middle_A": {"Mo": -0.23}, "moment_within_spheres_of_topmost_atoms_μB": {"Mn": 3.38}, "their_moment_within_spheres_in_the_crystal_μB": {"Mn": 2.21}}, "structure": {"cell": {"a": 3.006, "b": 3.084, "c": 12.892}, "sites": [["Mo", "2a", 0, 0, 0], ["Mn", "4j", 0.5, 0, 0.1867], ["B", "4i", 0, 0, 0.4288], ["B", "4j", 0.5, 0, 0.3542]], "relaxed_in": "r²SCAN", "starting_structure": "a calculated one from the Materials Project", "slab": {"atoms": 56, "thickness_A": 12.0, "surface_cell": {"a": 3.01, "b": 13.26, "gamma": 90.0}}}, "ground_state": {"method": "r²SCAN", "program": "dft", "energy_above_hull_meV_per_atom": 12, "magnetic_order": "ferromagnetic"}, "notes_on_the_results": {"notes": ["Another cut of this face gives 2.88 J/m², as the mean of its two sides."]}, "run_times": {"this_property": ["The learned potential PET-OMat, first guess at the structure, which DFT may not use (7 atoms): 10 s on 4 vCPUs (Intel Xeon).", "The learned potential PET-OMat, screening and relaxations of candidate slabs, 3 runs (at most 96 atoms): from 41 s (1 face) to 2.1 min (14 faces) on 16 vCPUs, summing to 3.5 min.", "r²SCAN relaxation in a fixed cell (35 atoms, 54 k-points, spin-polarised, cell with vacuum, 6 steps): 5 s on one H100 GPU.", "r²SCAN relaxation in a fixed cell, 3 runs (spin-polarised, cell with vacuum): from 13 s (14 atoms, 144 k-points, 5 steps) to 2.3 min (28 atoms, 72 k-points, 6 steps) on 16 vCPUs (AMD EPYC), summing to 4.2 min.", "r²SCAN single point, 6 runs (spin-polarised): from 24 s (7 atoms, 3,564 k-points) to 2.0 min (56 atoms, 90 k-points, cell with vacuum) on 16 vCPUs (AMD EPYC), summing to 7.1 min.", "r²SCAN single point, 2 runs (spin-polarised): 2.2 min (14 atoms, 324 k-points, cell with vacuum) and 3.5 min (7 atoms, 3,328 k-points) on 4 vCPUs (Intel Xeon).", "Together these used 4.3 vCPU-hours and 5 s of an H100.", "These runs were for 4 cuts of its faces together."]}}